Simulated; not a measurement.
{"formula": "Lu2WO6", "space_group": "C2/c", "property": "relaxed structure and formation energy", "method": {"name": "r²SCAN", "program": "dft", "known_error": "On oxides and halides in our tests, it missed measured formation enthalpies by 0.07 eV per atom and volumes by 1% on average. Its competing phases and elements may have used any of our builds. Put on one zero, their energies agreed within 0.13 meV per atom in nine of ten, but about one magnetic run in fifty ended in another state."}, "notes": ["The values with spin–orbit coupling rest on a further run, with no atom moved. All the others leave it out.", "The hull is built from a list of measured and predicted phases of these elements, in the same method. Most of those were relaxed by a learned potential and then loosely by DFT, which in a few left the potential's cell as it was.", "In our tests the cohesive energies of 22 transition metals missed by 0.4 eV per atom on average, and a compound carries its elements' errors in proportion.", "A label such as Lu1 counts that element's sites, in the structure's order.", "The formation energy is relative to hcp Lu (ferromagnetic in r²SCAN, unlike the real metal; the moments lower that metal by about 25 meV per Lu atom), bcc W and O₂ molecules.", "The relaxed crystal is itself among the listed phases, one from the Materials Project.", "The gap in r²SCAN is typically 20 to 30% too narrow, by our tests."], "structure": {"cell": {"a": 16.077, "b": 10.866, "c": 5.262, "beta": 107.94}, "sites": [["Lu", "4e", 0, 0.1043, 0.25], ["Lu", "4e", 0, 0.6359, 0.25], ["Lu", "8f", 0.1688, 0.1154, 0.8791], ["W", "8f", 0.1541, 0.3562, 0.4334], ["O", "8f", 0.0788, 0.4685, 0.4839], ["O", "8f", 0.0737, 0.2345, 0.5743], ["O", "8f", 0.0913, 0.0193, 0.0785], ["O", "8f", 0.1044, 0.2811, 0.1131], ["O", "8f", 0.237, 0.4508, 0.3608], ["O", "8f", 0.2314, 0.2932, 0.7412]], "relaxed_in": "r²SCAN", "before_relaxation": {"source": "a calculated one from the Alexandria database", "space_group": "C2/c", "cell": {"a": 15.708, "b": 10.944, "c": 5.306, "beta": 105.36}, "sites": [["Lu", "4e", 0, 0.105, 0.25], ["Lu", "4e", 0, 0.6211, 0.25], ["Lu", "8f", 0.1716, 0.1103, 0.8806], ["W", "8f", 0.1579, 0.3393, 0.4123], ["O", "8f", 0.0784, 0.4561, 0.4728], ["O", "8f", 0.0845, 0.2274, 0.5684], ["O", "8f", 0.0905, 0.0175, 0.0784], ["O", "8f", 0.0953, 0.2859, 0.0781], ["O", "8f", 0.2372, 0.4588, 0.3608], ["O", "8f", 0.2485, 0.2822, 0.7296]]}}, "values": {"formation_energy_eV_per_atom": -3.259, "energy_above_hull_meV_per_atom": 23, "cohesive_energy_eV_per_atom": 7.0, "band_gap_eV": 2.73, "gap_is_direct": false, "least_direct_gap_eV": 2.76, "density_g_per_cm3": 9.57, "volume_Å3_per_atom": 12.15, "magnetic_order": "none", "formation_energy_with_spin_orbit_eV_per_atom": -3.249, "band_gap_with_spin_orbit_eV": 2.64, "least_direct_gap_with_spin_orbit_eV": 2.65, "dimensions_of_bonding": 3, "is_polar": false, "nearest_neighbours_Å": {"W–O": 1.8, "Lu–O": 2.13}, "neighbours": {"Lu1": "8 O (6 at 2.15 to 2.32 and 2 at 2.79 Å) [distorted LuO₈ cube]", "Lu2 and Lu3": "8 O at 2.13 to 2.57 Å", "W": "5 O (4 at 1.80 to 1.84 and 1 at 2.14 Å) [distorted WO₅ trigonal bipyramid; 1 more O at 2.81 Å]", "O1, O5 and O6": "1 W at 1.80 to 1.84 Å and 2 Lu at 2.34 to 2.47 Å", "O2": "1 W at 2.14 Å and 3 Lu (1 at 2.22 and 2 at 2.25 Å)", "O3": "4 Lu at 2.13 to 2.32 Å", "O4": "1 W at 1.82 Å and 3 Lu (1 at 2.30, 1 at 2.57 and 1 at 2.79 Å)"}, "shortest_distances_of_other_pairs_Å": {"Lu–W": 3.39, "Lu–Lu": 3.47, "W–W": 3.74}, "lowest_mixture_of_other_formulas": [{"formula": "Lu6WO12", "space_group": "R-3", "share_of_atoms": 0.528, "formation_energy_eV_per_atom": -3.596, "structure_is_from": "the Materials Project"}, {"formula": "Lu2W3O12", "space_group": "C2/c", "share_of_atoms": 0.472, "formation_energy_eV_per_atom": -2.831, "structure_is_from": "the Materials Project"}], "energy_above_that_mixture_meV_per_atom": -24}, "measured": ["Measured on Lu2WO6 (P2/c): volume 11.96 Å³/atom (300 K, diffraction)."], "notes_on_the_results": {"notes": ["DFT reaches this structure both by itself and after a learned potential has taken the relaxation's first steps. No distortion of lower symmetry was looked for, except any that an order of spins or orbitals brings, so the crystal may be unstable against one.", "Through its 8 O, Lu1 shares edges with 10 Lu and 2 W. Through its 8 O, Lu2 shares edges with 6 Lu and 2 W, and corners with 4 W. Through its 8 O, Lu3 shares edges with 7 Lu and 1 W, and corners with 4 W. Through its 5 O, W shares edges with 3 Lu, and corners with 6 Lu.", "The crystal lies 23 meV per atom above another structure of this formula, a measured one (COD 7712111) in space group P2/c. That structure has a formation energy of −3.282 eV per atom and 11.9 Å³ per atom, and is listed with 36 atoms in its primitive cell. On its own mesh of k-points, that structure's gap is 3.5 eV in r²SCAN.", "No moments survive from a start with parallel spins.", "The band gap is indirect, from Γ to the zone-boundary point k = (0.5, 0.5, −0.5). The least direct gap lies at the zone-boundary point k = (1, 0, 0). Here k is in the reciprocal axes of the conventional cell."]}, "run_times": {"relaxation_and_ground_state": ["The learned potential PET-MAD, first guess at the structure, which DFT may not use (36 atoms): 14 s on 4 vCPUs (AMD EPYC).", "r²SCAN single point, 3 runs (36 atoms): from 16 s (30 k-points, spin-polarised) to 21 s (105 k-points) on 16 vCPUs (AMD EPYC), summing to 55 s.", "r²SCAN single point (36 atoms, 16 k-points): 17 s on 4 vCPUs (AMD EPYC).", "r²SCAN relaxation, 2 runs (36 atoms, 8 steps): 18 s (12 k-points) and 22 s (30 k-points) on 16 vCPUs (AMD EPYC).", "r²SCAN single point with band energies, 3 runs (36 atoms, 30 k-points): from 10 s (bands at 9 k-points) to 34 s (bands at 77 k-points) on 16 vCPUs (AMD EPYC), summing to 63 s.", "r²SCAN+SOC single point with band energies (36 atoms, 16 k-points, bands at 10 k-points): 39 s on 16 vCPUs (AMD EPYC).", "Together these used 55 vCPU-minutes."]}}